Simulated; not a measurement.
{"formula": "Na4Ag2SbP", "space_group": "Amm2", "property": "orbital make-up of the electronic states", "method": {"name": "r²SCAN, with Löwdin's projections of the states", "program": "our DFT code", "known_error": "In our tests on 61 crystals, our DFT code and VASP agreed within 0.05 eV on a centre and 1 point on a share nine times in ten, but another choice of orbitals often changes a share by 10 to 60% of itself, and typically moves a centre by 0.1 eV, or by 0.3 for an early metal's d and 0.7 for a metal's p."}, "notes": ["Our DFT code projects the states on free atoms' orbitals, made orthogonal by Löwdin's method, and our own script averages over energy, so counts and shares are approximate.", "A shell's centre is the mean energy of the middle 80% of its filled states, over all its element's atoms, and its marks are the means around their 10% and 90% points. Its count includes its share of the bonds, so a formally empty shell has one too.", "Energies are from the valence-band top, and states are counted down to −12 eV, or −17 for Sb 5s, Sb 5p and P 3p. A shell may have gaps between its marks, so its centre is a mean and needn't be a level. Weight in a distant band can pull a mark far out, and the centre too.", "The shares of the highest filled and the lowest empty state are means over any states that are degenerate with them. Those within 0.3 eV can differ, since a flatter band nearby can outweigh that state.", "These states are calculated without spin–orbit coupling, which would split Sb 5p."], "caution": "Some of these results are doubtful; see the notes after them.", "values": {"filled_shells": {"Ag 4d": {"electrons_per_atom": 9.8, "centre_eV": -4.41, "lower_mark_eV": -5.2, "upper_mark_eV": -3.5}, "Sb 5s": {"electrons_per_atom": 1.7, "centre_eV": -8.62, "lower_mark_eV": -9.0, "upper_mark_eV": -5.4}, "Sb 5p": {"electrons_per_atom": 4.5, "centre_eV": -1.41, "lower_mark_eV": -3.7, "upper_mark_eV": -0.5}, "P 3p": {"electrons_per_atom": 4.5, "centre_eV": -1.51, "lower_mark_eV": -4.3, "upper_mark_eV": -0.5}}, "shares_within_0.3_eV_of_the_valence_band_top_percent": {"Sb 5p": 38, "P 3p": 36, "Ag 4d": 14, "the rest": 12}, "shares_within_0.3_eV_of_the_conduction_band_bottom_percent": {"Sb 5p": 3, "P 3p": 3, "Sb 5s": 1, "Ag 4d": 1, "the rest": 92}, "shares_of_the_highest_filled_state_percent": {"P 3p": 50, "Sb 5p": 39, "Ag 4d": 7, "the rest": 4}, "shares_of_the_lowest_empty_state_percent": {"Sb 5p": 1, "Sb 5s": 1, "Ag 4d": 1, "the rest": 97}}, "structure": {"cell": {"a": 5.639, "b": 8.956, "c": 7.564}, "sites": [["Na", "4d", 0, 0.1712, 0], ["Na", "4e", 0.5, 0.1816, 0.287], ["Ag", "4c", 0.2517, 0, 0.6717], ["Sb", "2a", 0, 0, 0.3681], ["P", "2b", 0.5, 0, 0.9361]], "relaxed_in": "r²SCAN", "starting_structure": "a calculated one from the Open Quantum Materials Database"}, "ground_state": {"method": "r²SCAN", "program": "our DFT code", "energy_above_hull_meV_per_atom": 11, "magnetic_order": "none"}, "notes_on_the_results": {"notes": ["The rest of the states lies in shells that aren't named, such as most elements' outer s, or in no orbital, as between the atoms. At the conduction-band bottom it is so large that the named shells are a poor description. Most metals' empty p shells aren't projected on, so their neighbours' counts and shares take in part of that weight.", "The remaining notes are on the crystal's structure and ground state.", "Without spin–orbit coupling, a narrow gap in r²SCAN of a compound of Sb, Te, Hg or Tl can be too wide as well as too narrow."]}, "run_times": {"this_property": ["Our DFT code, r²SCAN single point with density of states (8 atoms, 5×5×5 k-mesh, 10×10×10 k-mesh for the density of states): 34 s on 16 vCPUs (Intel Xeon)."]}}